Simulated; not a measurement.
{"formula": "MgHfZr4", "space_group": "P2_1/m", "property": "Bader charges", "method": {"name": "r²SCAN, with Bader's analysis of the density", "program": "our DFT code", "known_error": "In our tests on over 100 crystals, our DFT code's and VASP's mean charges of an element differed by 0.01 e in the median, and by about 0.3 e at most, in perchlorates, where our DFT code's match a calculation with all the electrons."}, "notes": ["Sites are numbered by element in the order of the structure's list, and are given only where an element's atoms differ by 0.05 e or more.", "A Bader charge is not an oxidation state: in a salt it's usually smaller, and in an alloy it also counts how the atoms share the space.", "Our own script averages the atoms' charges, and gives any maximum of the density on a bond between two like atoms of a non-metal or metalloid to those atoms.", "Electrons between the atoms, as in an electride, count as an atom's unless the density has a maximum there.", "The values leave out spin–orbit coupling.", "The remaining notes are on the crystal's structure and ground state.", "r²SCAN can give a metal moments that are too large, or that the real one lacks, and can choose the wrong order."], "values": {"mean_charges_e": {"Mg": 1.32, "Hf": -0.91, "Zr": -0.1}, "charges_of_unlike_sites_e": {"Zr1": -0.55, "Zr2": -0.06, "Zr3": 0.1}, "mean_basin_volumes_Å3": {"Mg": 8.0, "Hf": 30.2, "Zr": 25.1}}, "structure": {"cell": {"a": 5.603, "b": 6.373, "c": 7.769, "beta": 90.23}, "sites": [["Mg", "2a", 0, 0, 0], ["Hf", "2e", 0.171, 0.25, 0.6646], ["Zr", "2e", 0.4985, 0.25, 0.0007], ["Zr", "2e", 0.8398, 0.25, 0.3379], ["Zr", "4f", 0.335, 0.5012, 0.3411]], "relaxed_in": "r²SCAN", "starting_structure": "a calculated one from the Alexandria database"}, "ground_state": {"method": "r²SCAN", "program": "our DFT code", "energy_above_hull_meV_per_atom": 115, "magnetic_order": "antiferromagnetic"}, "run_times": {"this_property": ["Our DFT code, r²SCAN single point with Bader charges (24 atoms, 180 k-points, spin-polarised): 96 s on 16 vCPUs (AMD EPYC)."]}}